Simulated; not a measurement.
{"formula": "AuAlSe2", "space_group": "Ibam", "property": "point defect", "of": {"defect": "Se on Al's site"}, "method": {"name": "HSE06 supercell at one k-point, with the atoms held where r²SCAN+rVV10 left them after a search in PBEsol, and corrected for its size", "program": "VASP 6.6.1, with our DFT code for the band gap and the permittivities, and pydefect 0.10.1 for the correction", "known_error": "This sort of defect wasn't checked systematically, but donors' levels deeper than 0.1 eV were 0.3 eV from measured ones on average, and anion vacancies' 0.5 eV; it binds localised holes less deeply than our study in r²SCAN, by up to 2 eV in the widest gaps."}, "notes": ["Charges from +3 to −3 were calculated, in a supercell of 48 atoms whose images lie 11.3 Å apart. There, at one mean-value k-point, away from Γ, VASP relaxed 23 defect structures with PBEsol, and then, with r²SCAN+rVV10, the best at each charge that the defect held. A relaxation stops, often at its first step in the second functional, once it is predicted to gain under 4 meV more in the first or 8 meV in the second, and that gain is counted. One that runs out of steps may have up to 50 meV left. The size correction (after Kumagai and Oba) uses a static permittivity of 5.9 to 9.5 by axis.", "Only the nearest neighbours are listed, so longer bonds may be left out.", "The remaining notes are on the crystal's structure and ground state.", "The gap in r²SCAN+rVV10 is typically 20 to 30% too narrow, by our tests.", "With spin–orbit coupling a gap in r²SCAN+rVV10 is usually too narrow, so it needn't be nearer the real one than the gap without."], "caution": "Some of these results are doubtful; see the notes after them.", "values": {"host_band_gap_eV": 2.03, "stable_charges": [0, -1, -3], "further_charges_may_be_stable": true, "transition_levels": [{"charges": "0/-1", "above_valence_band_eV": null, "below_conduction_band_eV": null}, {"charges": "-1/-3", "above_valence_band_eV": 1.44, "below_conduction_band_eV": 0.59}]}, "structure": {"cell": {"a": 6.598, "b": 9.407, "c": 6.189}, "sites": [["Au", "4c", 0, 0, 0], ["Al", "4b", 0.5, 0, 0.25], ["Se", "8j", 0.1911, 0.3551, 0]], "relaxed_in": "r²SCAN+rVV10", "starting_structure": "a guess, made by putting other elements into another crystal's structure, and relaxing or resizing it with learned potentials"}, "ground_state": {"method": "r²SCAN+rVV10", "program": "our DFT code", "energy_above_hull_meV_per_atom": 1, "magnetic_order": "none"}, "notes_on_the_results": {"notes": ["VASP then ran HSE06 on six of the defect's structures and on the perfect cell, with the atoms held. Those are the states that were stable in r²SCAN or might become so, and the hybrid hasn't tested any other charge. The valence-band top is the perfect cell's highest level, moved by r²SCAN's step from its k-point to the true top, and the gap of 2.0 eV is HSE06's by our DFT code. These values leave out spin–orbit coupling, which narrows the ground state's gap by 0.13 eV.", "As the Fermi level rises through the gap, the defect's charge goes from 0 to −1, then −3. (0/−1) isn't settled: at a charge of 0, the study in r²SCAN, with self-interaction taken out, traps its hole, and the hybrid binds it less than that study does, and by under 0.6 eV if at all, on a structure from that study. Whatever that state's energy, the charges +1 and −1 cross 0.03 eV above the valence-band top and 2.01 eV below the conduction-band bottom, so the acceptor level is at least that deep. (−1/−3) lies 1.44 eV above the valence-band top and 0.59 eV below the conduction-band bottom. It takes more than one electron at once (negative U), and there the charge −2 lies 0.25 eV higher. It isn't known whether the defect can turn positive.", "Counting from the valence-band top, the study from r²SCAN+rVV10's energies, in the same gap, has (0/−1) at 0.40 eV; (−1/−3) at 1.39 eV. That study's energy at a charge of 0 isn't plain r²SCAN's, whose self-interaction tends to spread a carrier. The trapped hole's energy is taken from its orbital, as calculated in the same structure without that carrier.", "At a charge of −1, it has 3 Se at 2.49 to 2.71 Å and 1 Al at 2.97 Å, where Al had 4 Se at 2.42 Å and 1 Al at 3.09 Å (of which 1 Se is now 3.50 Å away), and lies 0.8 Å off the site. At a charge of −3, it has 1 Al at 2.29 Å and 1 Se at 2.35 Å, where Al had 4 Se at 2.42 Å (of which 3 Se are now 3.20 to 3.59 Å away), and lies 1.2 Å off the site, and 2 Se atoms have moved 0.8 to 0.9 Å away from the defect's site.", "With self-interaction taken out, the study in r²SCAN traps a hole 0.40 eV from the valence-band top, at a charge of 0. Methods can differ by half an eV or more on such a carrier, even on one structure.", "These further numbers aren't settled. A state at a charge of 0 isn't counted, since a carrier is bound less than in r²SCAN with its self-interaction taken out. If it is counted, then by HSE06's own states, at +1, 0, −1, −2 and −3, (0/−1) lies 0.26 eV above the valence-band top.", "No starting structure put a second hole into the first one's distortion, so a state with two may lie lower than any here, which would deepen its level or add one.", "The remaining notes are on the crystal's structure and ground state.", "Only estimates put some other structures of this formula higher, so one may still be lower. They rest partly on a stored DFT result in our DFT code's r²SCAN+D4, shifted by a fit to the scale of our DFT code's r²SCAN+rVV10, and partly on a structure that a learned potential relaxed, and DFT didn't."]}, "run_times": {"this_property": ["Our DFT code, r²SCAN single point, 2 runs (8 atoms): 5 s (48 k-points) and 9 s (192 k-points) on 4 vCPUs (AMD EPYC).", "Our DFT code, r²SCAN single point with band energies, 5 runs (8 atoms, 48 k-points): from 5 s (bands at 7 k-points) to 16 s (bands at 76 k-points) on 4 vCPUs (AMD EPYC), summing to 38 s.", "Our DFT code, HSE06 single point with band energies (8 atoms, 48 k-points, bands at 2 k-points): 20 s on 16 vCPUs (AMD EPYC).", "Our DFT code, r²SCAN single point with band energies (8 atoms, 5×5×5 k-mesh, bands at 4 k-points): 9 s on 4 vCPUs (Intel Xeon).", "Our DFT code, r²SCAN DFPT Γ-point phonons, permittivity and Born charges with their ground state (8 atoms, 72 k-points, further k-points of its own for the field's response): 40 s on 16 vCPUs (Intel Xeon).", "pydefect, finite-size charge corrections, 33 runs: 2 to 4 s each on 4 vCPUs, summing to 99 s.", "Its runs, timed or not, include those on the perfect crystal, and the semilocal search for the defect's structures."]}}